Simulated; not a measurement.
{"material": "amorphous Si₀.₉Mg₀.₁O₁.₉ on InSb", "family": "amorphous insulators on silicon, germanium and other cubic channels", "design": {"channel": "InSb", "host": "Si", "guest": "Mg", "share": 0.1, "nitrogen": 0}, "what": "one periodic stack of amorphous Si₀.₉Mg₀.₁O₁.₉ and InSb(001), with two interfaces", "formula": "In48Mg7O145Sb40Si63", "method": "A stack is periodic, with two abrupt interfaces on InSb(001), and has no native oxide, interlayer, hydrogen or fixed charge. Both of the channel's faces end in In. The insulator has just enough extra anions to take the electrons of the faces' cut bonds. The insulator was melted and quenched between the faces by the learned potential PET-MAD, with every mass set to 25 u, under restraints that keep the channel whole, its back bonds free of anions, the anions apart and the film unpolarised. Then r²SCAN relaxed it for up to about eight steps at one k-point, with the channel's inner planes held, and lined up the two sides by the potentials at their atoms. The insulator's edges are medians over 6 cells of the glass alone, which PET-MAD quenched and r²SCAN relaxed. They are from PBE0 with 1/ε∞ of exact exchange, in one snapshot of PET-MAD's zero-point and 300 K vibrations. The channel's edges are HSE06's at r²SCAN's lattice, with the valence edge raised as spin–orbit coupling raises r²SCAN's. The code is our DFT code, but for the channel's lattice and spin–orbit shift and the glass's ε∞, which are VASP's.", "check_against_measurements": {"summary": "This method failed its check, against internal photoemission from one group on 12 channels and photoemission from seven groups on silicon. Between channels, a change in the insulator's conduction edge over the channel's valence edge was 0.68 eV off (root mean square), where 0.5 was allowed and predicting no change gives 0.70. A change of insulator was 0.69 eV off for electrons, against 0.64, and 0.87 for holes, against 0.92. Without silica, both were about twice as far off as predicting no change. Against internal photoemission, the conduction edges of insulators other than silica lay 0.5 eV too low on silicon, on average, and 0.5 eV too high on germanium. Barriers for holes were 0.7 eV too high on average, and Al₂O₃'s and HfO₂'s on silicon 0.9 to 2.3 eV too high. Nine of the alloy channels weren't compared, SiGe among them. The channel's gap, which the barrier for electrons subtracts, is unchecked, as are the density, the permittivity and the bonds.", "properties": {}}, "caveats": ["The potential feels no long-range field, and it sets where the ions near the interface end up, and so the interface's dipole. Melting eight pairs again in r²SCAN moved their mean barriers by up to 0.7 eV, and the standard errors leave that out.", "A stack has a gap if r²SCAN gives it over 0.3 eV at its one k-point. The others are averaged in, and the mean is unsound if they are the majority.", "By our own rule, a cell is partly crystallised if its cations' strongest Bragg peak is over half a perfect crystal's. Glassy ones have 0.15 to 0.4 of it, and some lie between.", "The hybrid's gaps of these glasses can miss those of real films by about 2 eV either way. Silica's is 9.9 eV against a measured 8.9 (Afanas'ev and Stesmans, 2000)."], "caution": "Some of these results are doubtful; see the notes after them.", "this_stack": {"electron_barrier_ev": 4.825, "hole_barrier_ev": 4.028, "r2scan_gap_at_one_k_point_ev": 0.909}, "mean_of_all_stacks": {"electron_barrier_ev": 4.613, "hole_barrier_ev": 4.239, "percent_with_a_gap": 90.0}, "partly_crystallised": false, "strongest_bragg_peak_of_the_cations": 0.193, "mean_atom_of_the_channel_faces": {"bonds_to_insulator_anions": 2.375, "bonds_to_insulator_cations": 0.188, "bonds_along_the_face": 0.125, "share_with_under_four_bonds": 0.062}, "largest_force_left_ev_angstrom": 0.187, "quench_ps": 13.8, "structure_from_learned_potential": {"lattice_angstrom": [[13.113, 0.0, 0.0], [0.0, 13.113, 0.0], [0.0, 0.0, 35.342]], "sites_fractional": [["In", 0.0007, 0.0014, 0.4545], ["In", 0.2853, 0.2688, 0.4513], ["In", 0.0099, 0.4944, 0.4527], ["In", 0.2473, 0.7807, 0.4732], ["In", 0.5001, 0.9718, 0.4628], ["In", 0.7619, 0.2975, 0.4782], ["In", 0.4958, 0.5025, 0.4591], ["In", 0.7848, 0.7346, 0.4635], ["Sb", 0.1318, 0.3646, 0.4105], ["Sb", 0.3902, 0.1122, 0.4156], ["Sb", 0.1296, 0.8705, 0.4145], ["Sb", 0.3601, 0.6348, 0.4222], ["Sb", 0.6314, 0.3755, 0.4193], ["Sb", 0.86, 0.14, 0.424], ["Sb", 0.6356, 0.8533, 0.4203], ["Sb", 0.8852, 0.619, 0.4086], ["In", 0.9906, 0.239, 0.3712], ["In", 0.2515, 0.0003, 0.3708], ["In", 0.0049, 0.7533, 0.3683], ["In", 0.2534, 0.5065, 0.3709], ["In", 0.5046, 0.25, 0.3713], ["In", 0.7478, 0.0004, 0.3749], ["In", 0.4959, 0.744, 0.3729], ["In", 0.748, 0.497, 0.3696], ["Sb", 0.125, 0.125, 0.3246], ["Sb", 0.375, 0.375, 0.3246], ["Sb", 0.125, 0.625, 0.3246], ["Sb", 0.375, 0.875, 0.3246], ["Sb", 0.625, 0.125, 0.3246], ["Sb", 0.875, 0.375, 0.3246], ["Sb", 0.625, 0.625, 0.3246], ["Sb", 0.875, 0.875, 0.3246], ["In", 0.0, 0.0, 0.2783], ["In", 0.25, 0.25, 0.2783], ["In", 0.0, 0.5, 0.2783], ["In", 0.25, 0.75, 0.2783], ["In", 0.5, 0.0, 0.2783], ["In", 0.75, 0.25, 0.2783], ["In", 0.5, 0.5, 0.2783], ["In", 0.75, 0.75, 0.2783], ["Sb", 0.125, 0.375, 0.2319], ["Sb", 0.375, 0.125, 0.2319], ["Sb", 0.125, 0.875, 0.2319], ["Sb", 0.375, 0.625, 0.2319], ["Sb", 0.625, 0.375, 0.2319], ["Sb", 0.875, 0.125, 0.2319], ["Sb", 0.625, 0.875, 0.2319], ["Sb", 0.875, 0.625, 0.2319], ["In", 0.0, 0.25, 0.1855], ["In", 0.25, 0.0, 0.1855], ["In", 0.0, 0.75, 0.1855], ["In", 0.25, 0.5, 0.1855], ["In", 0.5, 0.25, 0.1855], ["In", 0.75, 0.0, 0.1855], ["In", 0.5, 0.75, 0.1855], ["In", 0.75, 0.5, 0.1855], ["Sb", 0.125, 0.125, 0.1391], ["Sb", 0.375, 0.375, 0.1391], ["Sb", 0.125, 0.625, 0.1391], ["Sb", 0.375, 0.875, 0.1391], ["Sb", 0.625, 0.125, 0.1391], ["Sb", 0.875, 0.375, 0.1391], ["Sb", 0.625, 0.625, 0.1391], ["Sb", 0.875, 0.875, 0.1391], ["In", 0.0093, 0.9972, 0.0922], ["In", 0.2498, 0.25, 0.0924], ["In", 0.0027, 0.497, 0.0934], ["In", 0.2516, 0.7481, 0.0943], ["In", 0.4942, 0.004, 0.0957], ["In", 0.7602, 0.2445, 0.093], ["In", 0.5052, 0.5, 0.0895], ["In", 0.7558, 0.7396, 0.0953], ["Sb", 0.1229, 0.3723, 0.0446], ["Sb", 0.3829, 0.131, 0.0474], ["Sb", 0.1314, 0.8687, 0.0463], ["Sb", 0.3724, 0.6324, 0.0456], ["Sb", 0.6452, 0.3725, 0.0452], ["Sb", 0.9098, 0.1461, 0.0483], ["Sb", 0.6156, 0.8661, 0.0569], ["Sb", 0.8608, 0.6014, 0.0496], ["In", 0.989, 0.3007, 0.9858], ["In", 0.2566, 0.0071, 0.0036], ["In", 0.9671, 0.7569, 0.0157], ["In", 0.2276, 0.5212, 0.002], ["In", 0.5379, 0.226, 0.0032], ["In", 0.7635, 0.0024, 0.0359], ["In", 0.4744, 0.7861, 0.0037], ["In", 0.7893, 0.4487, 0.9906], ["O", 0.1649, 0.3422, 0.6506], ["Si", 0.3583, 0.047, 0.672], ["Si", 0.4212, 0.8862, 0.9357], ["O", 0.8753, 0.1054, 0.8001], ["O", 0.6405, 0.701, 0.843], ["O", 0.0179, 0.2244, 0.7754], ["Si", 0.3648, 0.7549, 0.8012], ["Si", 0.9078, 0.1928, 0.6058], ["O", 0.3762, 0.8939, 0.4891], ["Si", 0.0475, 0.242, 0.8869], ["O", 0.3552, 0.2074, 0.7419], ["O", 0.2397, 0.6675, 0.661], ["O", 0.885, 0.4205, 0.4833], ["O", 0.6143, 0.5598, 0.5629], ["Si", 0.1122, 0.1052, 0.9495], ["Si", 0.7547, 0.0925, 0.8075], ["O", 0.3495, 0.9151, 0.5641], ["O", 0.2163, 0.2327, 0.5074], ["O", 0.0207, 0.2261, 0.6205], ["O", 0.7354, 0.4319, 0.5257], ["O", 0.1856, 0.2746, 0.5819], ["O", 0.2416, 0.6011, 0.7292], ["O", 0.9011, 0.8944, 0.813], ["Si", 0.7147, 0.9547, 0.6728], ["O", 0.9804, 0.6252, 0.7765], ["O", 0.3067, 0.6402, 0.5933], ["Si", 0.2804, 0.1986, 0.914], ["O", 0.6253, 0.5632, 0.7884], ["O", 0.293, 0.3106, 0.9314], ["O", 0.5988, 0.1012, 0.573], ["Si", 0.686, 0.0802, 0.9591], ["O", 0.7376, 0.5659, 0.9598], ["Si", 0.6504, 0.2308, 0.8636], ["Si", 0.646, 0.0949, 0.7278], ["O", 0.3273, 0.8431, 0.9116], ["O", 0.6366, 0.9844, 0.7068], ["O", 0.806, 0.4792, 0.6159], ["Si", 0.486, 0.3121, 0.8142], ["Mg", 0.7726, 0.4042, 0.7022], ["O", 0.9244, 0.6494, 0.9507], ["O", 0.7835, 0.7734, 0.5958], ["O", 0.8278, 0.0033, 0.6896], ["O", 0.2392, 0.073, 0.677], ["O", 0.5218, 0.3636, 0.7751], ["Si", 0.3496, 0.1483, 0.783], ["O", 0.3738, 0.0262, 0.7755], ["O", 0.3642, 0.8269, 0.8382], ["O", 0.9146, 0.1904, 0.7123], ["O", 0.9545, 0.9722, 0.5183], ["Mg", 0.0619, 0.8717, 0.6306], ["Si", 0.0121, 0.5571, 0.9519], ["Si", 0.0061, 0.9158, 0.7908], ["O", 0.1831, 0.1971, 0.8847], ["Si", 0.7577, 0.7018, 0.8558], ["Si", 0.4498, 0.2148, 0.7126], ["Mg", 0.8867, 0.5761, 0.7332], ["O", 0.0409, 0.4095, 0.5954], ["O", 0.838, 0.2879, 0.593], ["Si", 0.8075, 0.8747, 0.9626], ["O", 0.732, 0.9895, 0.8314], ["O", 0.6949, 0.0801, 0.7689], ["O", 0.4368, 0.4411, 0.907], ["O", 0.4696, 0.6886, 0.8018], ["O", 0.4925, 0.2091, 0.5232], ["Si", 0.5119, 0.4199, 0.7342], ["Mg", 0.9472, 0.9, 0.697], ["O", 0.7156, 0.9587, 0.9593], ["O", 0.5778, 0.6085, 0.4905], ["O", 0.0073, 0.7738, 0.5307], ["Si", 0.1478, 0.3954, 0.6914], ["O", 0.9182, 0.5094, 0.5491], ["Si", 0.9434, 0.6141, 0.8199], ["O", 0.1066, 0.5728, 0.5604], ["O", 0.3932, 0.1584, 0.902], ["Mg", 0.1316, 0.812, 0.5544], ["Si", 0.0557, 0.4798, 0.867], ["O", 0.3472, 0.4668, 0.9726], ["O", 0.0468, 0.9404, 0.5831], ["O", 0.7789, 0.1292, 0.9353], ["Si", 0.825, 0.9229, 0.8471], ["O", 0.0938, 0.1157, 0.7219], ["O", 0.8266, 0.6533, 0.8227], ["Si", 0.7591, 0.3635, 0.6165], ["Si", 0.3053, 0.9429, 0.5228], ["Si", 0.331, 0.6471, 0.5488], ["Si", 0.4031, 0.908, 0.6051], ["O", 0.1058, 0.5991, 0.977], ["O", 0.1906, 0.9032, 0.5145], ["Mg", 0.0678, 0.7389, 0.7576], ["O", 0.723, 0.1644, 0.7027], ["O", 0.0452, 0.5297, 0.909], ["Si", 0.2295, 0.3147, 0.5426], ["O", 0.5358, 0.4037, 0.5298], ["O", 0.4726, 0.9771, 0.9102], ["O", 0.16, 0.405, 0.5258], ["O", 0.7914, 0.461, 0.7536], ["O", 0.4442, 0.1978, 0.8079], ["O", 0.7284, 0.1901, 0.8323], ["O", 0.4064, 0.3565, 0.478], ["Si", 0.929, 0.8467, 0.5115], ["O", 0.815, 0.6579, 0.6534], ["O", 0.2302, 0.9667, 0.8633], ["O", 0.238, 0.1117, 0.9447], ["O", 0.1929, 0.766, 0.8681], ["Si", 0.1643, 0.6243, 0.6935], ["O", 0.9199, 0.2405, 0.8968], ["Si", 0.5697, 0.6458, 0.5336], ["O", 0.735, 0.8361, 0.6663], ["O", 0.5811, 0.3143, 0.8437], ["Si", 0.2791, 0.8583, 0.8696], ["O", 0.6185, 0.4763, 0.7227], ["O", 0.0768, 0.952, 0.678], ["O", 0.8352, 0.3069, 0.9608], ["O", 0.9564, 0.5031, 0.8406], ["O", 0.9553, 0.4603, 0.9731], ["Si", 0.3914, 0.3833, 0.9441], ["Si", 0.0272, 0.2157, 0.7296], ["O", 0.4505, 0.6685, 0.5432], ["O", 0.8869, 0.498, 0.6845], ["Si", 0.4992, 0.0963, 0.9075], ["Si", 0.5641, 0.6247, 0.8202], ["O", 0.8089, 0.8192, 0.523], ["O", 0.0267, 0.8622, 0.8816], ["Si", 0.1028, 0.3149, 0.6124], ["O", 0.9124, 0.9033, 0.9409], ["O", 0.294, 0.0658, 0.5188], ["Mg", 0.1827, 0.0888, 0.8422], ["O", 0.7526, 0.6438, 0.7358], ["Si", 0.6353, 0.4411, 0.5538], ["O", 0.0102, 0.6877, 0.8481], ["Si", 0.296, 0.4963, 0.7425], ["Si", 0.4281, 0.4782, 0.8639], ["O", 0.0978, 0.101, 0.5417], ["Si", 0.622, 0.9934, 0.5933], ["O", 0.9259, 0.8284, 0.6488], ["Si", 0.0059, 0.0282, 0.5566], ["O", 0.5689, 0.113, 0.9466], ["O", 0.9149, 0.8453, 0.4658], ["O", 0.1196, 0.5689, 0.4847], ["Si", 0.2539, 0.561, 0.8225], ["O", 0.5041, 0.8016, 0.9479], ["Si", 0.2675, 0.7271, 0.6226], ["Si", 0.3335, 0.9412, 0.7459], ["O", 0.088, 0.8316, 0.8083], ["Si", 0.6984, 0.545, 0.7518], ["O", 0.1337, 0.0888, 0.4676], ["O", 0.5255, 0.9175, 0.6004], ["O", 0.2108, 0.9541, 0.7366], ["O", 0.3713, 0.0053, 0.6299], ["Si", 0.0074, 0.5211, 0.5803], ["O", 0.169, 0.7884, 0.608], ["O", 0.0693, 0.359, 0.8754], ["O", 0.2566, 0.7309, 0.5298], ["O", 0.7175, 0.2826, 0.8975], ["Si", 0.153, 0.0203, 0.7029], ["O", 0.3341, 0.5554, 0.857], ["O", 0.4232, 0.1519, 0.6746], ["Si", 0.8184, 0.7739, 0.6399], ["O", 0.9204, 0.1052, 0.5739], ["O", 0.0527, 0.0287, 0.8003], ["O", 0.4182, 0.5002, 0.7362], ["O", 0.2922, 0.5432, 0.528], ["O", 0.8544, 0.1427, 0.6423], ["O", 0.0538, 0.0341, 0.9188], ["O", 0.6775, 0.0104, 0.6345], ["O", 0.0654, 0.324, 0.7138], ["Si", 0.5973, 0.14, 0.5282], ["O", 0.1128, 0.5124, 0.6839], ["O", 0.9716, 0.5833, 0.6176], ["O", 0.0344, 0.1691, 0.8475], ["O", 0.3533, 0.8276, 0.7636], ["Si", 0.9717, 0.9502, 0.905], ["O", 0.7419, 0.3286, 0.6586], ["O", 0.655, 0.3729, 0.5906], ["O", 0.8854, 0.996, 0.8771], ["Si", 0.7289, 0.815, 0.5582], ["Si", 0.8008, 0.6514, 0.9383], ["O", 0.5854, 0.0409, 0.5022], ["O", 0.8454, 0.8707, 0.0066], ["O", 0.5418, 0.1536, 0.7332], ["Si", 0.8371, 0.5021, 0.5147], ["O", 0.4789, 0.3109, 0.9608], ["O", 0.5805, 0.1334, 0.8763], ["O", 0.6334, 0.7492, 0.543], ["O", 0.4852, 0.3303, 0.7039], ["O", 0.2713, 0.4833, 0.7873], ["O", 0.6953, 0.2101, 0.5188], ["O", 0.3498, 0.3336, 0.5484], ["O", 0.0659, 0.2211, 0.939], ["O", 0.785, 0.6378, 0.8936], ["O", 0.787, 0.8195, 0.8665], ["O", 0.1482, 0.5294, 0.8429], ["O", 0.2441, 0.1615, 0.8032], ["O", 0.3647, 0.8061, 0.6268], ["Si", 0.9916, 0.1382, 0.806], ["Si", 0.0812, 0.7856, 0.8524], ["Si", 0.8723, 0.5519, 0.6438], ["O", 0.6763, 0.1174, 0.0027], ["O", 0.1041, 0.0687, 0.9922], ["O", 0.2661, 0.6756, 0.8036], ["O", 0.6985, 0.9314, 0.5662], ["Si", 0.8163, 0.2429, 0.9212], ["Si", 0.1682, 0.5287, 0.5234], ["O", 0.2491, 0.4025, 0.7177], ["O", 0.0785, 0.7027, 0.7062], ["O", 0.7641, 0.7656, 0.9503], ["O", 0.404, 0.3815, 0.8366], ["O", 0.9933, 0.8772, 0.7485], ["Si", 0.1805, 0.1098, 0.5082], ["O", 0.528, 0.5414, 0.8514], ["Si", 0.8331, 0.1324, 0.686], ["O", 0.3762, 0.9203, 0.9783], ["O", 0.389, 0.9637, 0.7049], ["O", 0.8064, 0.6113, 0.4998], ["Si", 0.4467, 0.3219, 0.5202]]}, "structure_after_r2scan": {"lattice_angstrom": [[13.113, 0.0, 0.0], [0.0, 13.113, 0.0], [0.0, 0.0, 35.342]], "sites_fractional": [["In", 0.0007, 0.0044, 0.4526], ["In", 0.2843, 0.2711, 0.4508], ["In", 0.006, 0.4953, 0.454], ["In", 0.2454, 0.7815, 0.4721], ["In", 0.4956, 0.9731, 0.4612], ["In", 0.7616, 0.2959, 0.4768], ["In", 0.4935, 0.5044, 0.4596], ["In", 0.7832, 0.733, 0.4635], ["Sb", 0.129, 0.3669, 0.4114], ["Sb", 0.3897, 0.1159, 0.4149], ["Sb", 0.1293, 0.8727, 0.4138], ["Sb", 0.3586, 0.6354, 0.4221], ["Sb", 0.6298, 0.3793, 0.4196], ["Sb", 0.8579, 0.1407, 0.4234], ["Sb", 0.6338, 0.8527, 0.421], ["Sb", 0.8846, 0.6192, 0.4087], ["In", 0.9907, 0.2393, 0.3713], ["In", 0.2524, 0.0021, 0.3703], ["In", 0.0049, 0.7532, 0.3682], ["In", 0.2521, 0.5059, 0.3709], ["In", 0.5071, 0.2528, 0.3712], ["In", 0.7461, 0.9982, 0.375], ["In", 0.4963, 0.7442, 0.3731], ["In", 0.7476, 0.4971, 0.3694], ["Sb", 0.125, 0.125, 0.3246], ["Sb", 0.375, 0.375, 0.3246], ["Sb", 0.125, 0.625, 0.3246], ["Sb", 0.375, 0.875, 0.3246], ["Sb", 0.625, 0.125, 0.3246], ["Sb", 0.875, 0.375, 0.3246], ["Sb", 0.625, 0.625, 0.3246], ["Sb", 0.875, 0.875, 0.3246], ["In", 0.0, 0.0, 0.2783], ["In", 0.25, 0.25, 0.2783], ["In", 0.0, 0.5, 0.2783], ["In", 0.25, 0.75, 0.2783], ["In", 0.5, 0.0, 0.2783], ["In", 0.75, 0.25, 0.2783], ["In", 0.5, 0.5, 0.2783], ["In", 0.75, 0.75, 0.2783], ["Sb", 0.125, 0.375, 0.2319], ["Sb", 0.375, 0.125, 0.2319], ["Sb", 0.125, 0.875, 0.2319], ["Sb", 0.375, 0.625, 0.2319], ["Sb", 0.625, 0.375, 0.2319], ["Sb", 0.875, 0.125, 0.2319], ["Sb", 0.625, 0.875, 0.2319], ["Sb", 0.875, 0.625, 0.2319], ["In", 0.0, 0.25, 0.1855], ["In", 0.25, 0.0, 0.1855], ["In", 0.0, 0.75, 0.1855], ["In", 0.25, 0.5, 0.1855], ["In", 0.5, 0.25, 0.1855], ["In", 0.75, 0.0, 0.1855], ["In", 0.5, 0.75, 0.1855], ["In", 0.75, 0.5, 0.1855], ["Sb", 0.125, 0.125, 0.1391], ["Sb", 0.375, 0.375, 0.1391], ["Sb", 0.125, 0.625, 0.1391], ["Sb", 0.375, 0.875, 0.1391], ["Sb", 0.625, 0.125, 0.1391], ["Sb", 0.875, 0.375, 0.1391], ["Sb", 0.625, 0.625, 0.1391], ["Sb", 0.875, 0.875, 0.1391], ["In", 0.0049, 0.0016, 0.0919], ["In", 0.2446, 0.2549, 0.0914], ["In", 0.9985, 0.5004, 0.0927], ["In", 0.2502, 0.7494, 0.0937], ["In", 0.4889, 0.0084, 0.0951], ["In", 0.755, 0.2496, 0.0924], ["In", 0.4997, 0.5049, 0.0892], ["In", 0.7513, 0.7437, 0.0944], ["Sb", 0.1152, 0.3753, 0.0427], ["Sb", 0.3741, 0.1327, 0.0452], ["Sb", 0.1296, 0.8738, 0.0458], ["Sb", 0.3676, 0.6356, 0.0424], ["Sb", 0.6376, 0.3771, 0.0441], ["Sb", 0.903, 0.1501, 0.0459], ["Sb", 0.6075, 0.8682, 0.0547], ["Sb", 0.8547, 0.6032, 0.0478], ["In", 0.9772, 0.3011, 0.984], ["In", 0.2472, 0.0102, 0.0002], ["In", 0.9647, 0.762, 0.0176], ["In", 0.2165, 0.5274, 0.9997], ["In", 0.5255, 0.234, 0.002], ["In", 0.7515, 0.01, 0.0345], ["In", 0.4687, 0.7919, 0.0004], ["In", 0.7793, 0.4485, 0.988], ["O", 0.1606, 0.3317, 0.6508], ["Si", 0.3519, 0.0429, 0.67], ["Si", 0.407, 0.8839, 0.9319], ["O", 0.8584, 0.117, 0.8032], ["O", 0.6155, 0.7041, 0.8405], ["O", 0.0045, 0.2203, 0.7717], ["Si", 0.342, 0.7526, 0.7986], ["Si", 0.9007, 0.1937, 0.6034], ["O", 0.373, 0.8955, 0.4883], ["Si", 0.0357, 0.2393, 0.8845], ["O", 0.3453, 0.2053, 0.7424], ["O", 0.2262, 0.6752, 0.66], ["O", 0.8799, 0.4196, 0.4834], ["O", 0.6072, 0.5633, 0.5631], ["Si", 0.097, 0.1057, 0.9479], ["Si", 0.7376, 0.0981, 0.8051], ["O", 0.3374, 0.9212, 0.5635], ["O", 0.2137, 0.2365, 0.5064], ["O", 0.014, 0.2234, 0.6184], ["O", 0.7306, 0.4361, 0.5264], ["O", 0.1817, 0.2724, 0.5811], ["O", 0.2394, 0.5954, 0.7253], ["O", 0.8767, 0.8998, 0.8109], ["Si", 0.7006, 0.9522, 0.6691], ["O", 0.9591, 0.6259, 0.7777], ["O", 0.2992, 0.6458, 0.5926], ["Si", 0.2682, 0.1948, 0.9125], ["O", 0.6056, 0.5636, 0.787], ["O", 0.2811, 0.3047, 0.9313], ["O", 0.591, 0.0991, 0.5696], ["Si", 0.6714, 0.081, 0.9589], ["O", 0.722, 0.566, 0.959], ["Si", 0.6329, 0.2316, 0.8615], ["Si", 0.6367, 0.089, 0.7249], ["O", 0.3101, 0.8404, 0.9094], ["O", 0.6241, 0.979, 0.7037], ["O", 0.7997, 0.48, 0.6153], ["Si", 0.4675, 0.3107, 0.8154], ["Mg", 0.7608, 0.4069, 0.7021], ["O", 0.9078, 0.6454, 0.946], ["O", 0.7848, 0.7697, 0.592], ["O", 0.8143, 0.9992, 0.6852], ["O", 0.2297, 0.0556, 0.6691], ["O", 0.5134, 0.3562, 0.7763], ["Si", 0.3351, 0.1455, 0.783], ["O", 0.3599, 0.0238, 0.775], ["O", 0.3417, 0.8228, 0.8359], ["O", 0.9063, 0.1784, 0.709], ["O", 0.9517, 0.9763, 0.5151], ["Mg", 0.0508, 0.8771, 0.6288], ["Si", 0.9977, 0.5575, 0.9496], ["Si", 0.9833, 0.9131, 0.7891], ["O", 0.1712, 0.1966, 0.8829], ["Si", 0.732, 0.7061, 0.8548], ["Si", 0.4396, 0.2094, 0.7132], ["Mg", 0.8705, 0.578, 0.7338], ["O", 0.0411, 0.4095, 0.5968], ["O", 0.8323, 0.2906, 0.5916], ["Si", 0.7978, 0.8745, 0.965], ["O", 0.7124, 0.9997, 0.8312], ["O", 0.6958, 0.0723, 0.764], ["O", 0.4111, 0.4437, 0.9049], ["O", 0.4457, 0.6847, 0.7987], ["O", 0.489, 0.2117, 0.5205], ["Si", 0.5016, 0.4123, 0.7356], ["Mg", 0.9331, 0.8983, 0.6957], ["O", 0.7068, 0.961, 0.9637], ["O", 0.5753, 0.611, 0.4903], ["O", 0.0055, 0.7784, 0.5279], ["Si", 0.1375, 0.3913, 0.69], ["O", 0.9181, 0.5034, 0.5493], ["Si", 0.9195, 0.6149, 0.8209], ["O", 0.1026, 0.5737, 0.561], ["O", 0.3806, 0.1542, 0.9004], ["Mg", 0.1268, 0.8203, 0.553], ["Si", 0.0359, 0.4778, 0.8651], ["O", 0.3354, 0.4584, 0.9736], ["O", 0.0381, 0.9453, 0.581], ["O", 0.7624, 0.1279, 0.9335], ["Si", 0.8029, 0.928, 0.846], ["O", 0.0964, 0.1266, 0.7159], ["O", 0.8027, 0.6543, 0.8226], ["Si", 0.7537, 0.3643, 0.6161], ["Si", 0.3003, 0.9466, 0.5211], ["Si", 0.3262, 0.6524, 0.5483], ["Si", 0.4002, 0.9084, 0.6026], ["O", 0.0915, 0.6018, 0.9742], ["O", 0.1859, 0.9078, 0.5118], ["Mg", 0.0509, 0.7343, 0.7583], ["O", 0.7101, 0.1593, 0.6983], ["O", 0.0338, 0.5248, 0.9076], ["Si", 0.2266, 0.3161, 0.5424], ["O", 0.5324, 0.407, 0.5292], ["O", 0.4575, 0.9723, 0.9051], ["O", 0.1577, 0.4072, 0.5261], ["O", 0.7773, 0.4629, 0.754], ["O", 0.4269, 0.1956, 0.8092], ["O", 0.6946, 0.1993, 0.8241], ["O", 0.4034, 0.3606, 0.4774], ["Si", 0.9267, 0.8505, 0.5087], ["O", 0.8049, 0.6579, 0.6515], ["O", 0.2091, 0.9626, 0.8614], ["O", 0.2235, 0.1066, 0.9422], ["O", 0.1713, 0.763, 0.8669], ["Si", 0.1564, 0.621, 0.6921], ["O", 0.9088, 0.2305, 0.8944], ["Si", 0.5651, 0.6491, 0.5334], ["O", 0.7211, 0.8347, 0.6602], ["O", 0.5544, 0.3167, 0.8481], ["Si", 0.2584, 0.8545, 0.868], ["O", 0.6058, 0.4708, 0.7228], ["O", 0.0594, 0.9556, 0.677], ["O", 0.8247, 0.3067, 0.9569], ["O", 0.9324, 0.5032, 0.8412], ["O", 0.9437, 0.4601, 0.9716], ["Si", 0.3781, 0.3807, 0.9426], ["Si", 0.0165, 0.2145, 0.726], ["O", 0.4458, 0.6738, 0.5422], ["O", 0.8764, 0.5007, 0.6847], ["Si", 0.4869, 0.0912, 0.9052], ["Si", 0.5415, 0.625, 0.8182], ["O", 0.8062, 0.8227, 0.52], ["O", 0.0078, 0.864, 0.8812], ["Si", 0.0991, 0.3105, 0.6121], ["O", 0.898, 0.9058, 0.9412], ["O", 0.2912, 0.0691, 0.5157], ["Mg", 0.1677, 0.0874, 0.8409], ["O", 0.734, 0.6422, 0.734], ["Si", 0.6305, 0.4448, 0.5541], ["O", 0.9851, 0.6886, 0.8494], ["Si", 0.2839, 0.4898, 0.7416], ["Si", 0.4044, 0.4796, 0.8618], ["O", 0.0943, 0.1034, 0.539], ["Si", 0.6145, 0.9914, 0.5897], ["O", 0.9167, 0.8271, 0.6471], ["Si", 0.0005, 0.0329, 0.5538], ["O", 0.5535, 0.1027, 0.9451], ["O", 0.9126, 0.8472, 0.463], ["O", 0.1161, 0.5708, 0.4852], ["Si", 0.2305, 0.5612, 0.8199], ["O", 0.4896, 0.7985, 0.9438], ["Si", 0.2583, 0.7327, 0.6217], ["Si", 0.3191, 0.9414, 0.7444], ["O", 0.0637, 0.8297, 0.8081], ["Si", 0.6821, 0.5443, 0.7516], ["O", 0.1316, 0.096, 0.4649], ["O", 0.5208, 0.9098, 0.5925], ["O", 0.1981, 0.9581, 0.7337], ["O", 0.3868, 0.0067, 0.629], ["Si", 0.0049, 0.5195, 0.5813], ["O", 0.1612, 0.7954, 0.6065], ["O", 0.0517, 0.3566, 0.8718], ["O", 0.2522, 0.736, 0.5288], ["O", 0.71, 0.2791, 0.8929], ["Si", 0.1432, 0.0218, 0.6991], ["O", 0.3103, 0.5569, 0.8545], ["O", 0.4077, 0.1519, 0.6749], ["Si", 0.8103, 0.7727, 0.6368], ["O", 0.9141, 0.1111, 0.5696], ["O", 0.031, 0.0264, 0.7957], ["O", 0.4064, 0.49, 0.7378], ["O", 0.2882, 0.548, 0.5277], ["O", 0.8447, 0.1392, 0.6384], ["O", 0.0359, 0.0365, 0.9172], ["O", 0.6604, 0.0111, 0.632], ["O", 0.0465, 0.3266, 0.7108], ["Si", 0.5935, 0.1424, 0.5257], ["O", 0.11, 0.5087, 0.6798], ["O", 0.9655, 0.5825, 0.6179], ["O", 0.026, 0.1662, 0.8447], ["O", 0.333, 0.8263, 0.7614], ["Si", 0.9529, 0.952, 0.9045], ["O", 0.7399, 0.3281, 0.6582], ["O", 0.6487, 0.375, 0.5907], ["O", 0.8659, 0.9962, 0.8767], ["Si", 0.7278, 0.8165, 0.5558], ["Si", 0.7833, 0.6532, 0.9375], ["O", 0.5854, 0.0461, 0.4981], ["O", 0.8399, 0.8705, 0.0083], ["O", 0.5322, 0.1458, 0.7326], ["Si", 0.8348, 0.5011, 0.5157], ["O", 0.4723, 0.3107, 0.9562], ["O", 0.5696, 0.1311, 0.8752], ["O", 0.6313, 0.752, 0.5407], ["O", 0.4775, 0.3241, 0.7046], ["O", 0.2503, 0.4822, 0.7856], ["O", 0.6915, 0.2136, 0.5177], ["O", 0.347, 0.3352, 0.5478], ["O", 0.0553, 0.2228, 0.937], ["O", 0.7558, 0.6451, 0.8933], ["O", 0.7613, 0.8242, 0.8639], ["O", 0.1235, 0.5298, 0.8392], ["O", 0.2272, 0.158, 0.8012], ["O", 0.3569, 0.8104, 0.6254], ["Si", 0.9775, 0.1383, 0.8037], ["Si", 0.0587, 0.7849, 0.8523], ["Si", 0.8648, 0.5525, 0.6436], ["O", 0.6621, 0.1276, 0.0012], ["O", 0.0913, 0.0704, 0.9907], ["O", 0.2408, 0.6756, 0.8003], ["O", 0.6997, 0.9329, 0.5649], ["Si", 0.8047, 0.2388, 0.9185], ["Si", 0.1644, 0.5309, 0.5241], ["O", 0.2357, 0.395, 0.7178], ["O", 0.0675, 0.6918, 0.7078], ["O", 0.7517, 0.7669, 0.9522], ["O", 0.3816, 0.3836, 0.8338], ["O", 0.9734, 0.8698, 0.7472], ["Si", 0.1776, 0.1139, 0.506], ["O", 0.5047, 0.5422, 0.8493], ["Si", 0.8212, 0.1282, 0.6822], ["O", 0.3668, 0.9226, 0.9745], ["O", 0.3788, 0.9627, 0.7043], ["O", 0.8103, 0.6117, 0.5004], ["Si", 0.4439, 0.3249, 0.5196]]}, "definitions": "The barrier for holes is the channel's valence edge less the insulator's, and that for electrons is the insulator's conduction edge less the channel's. By our own rule, the glass's valence edge passes over one filled level for every 20 anions, which in oxides usually puts it 0.2 to 0.7 eV under the highest, and with nitrogen can put it further. Its conduction edge passes over up to as many empty levels that are spread over fewer than ten atoms.", "notes_on_the_results": {"caveats": ["The channel has next to no gap in this calculation, and any that the real one has would lower the barrier for electrons."]}, "run_times": ["r²SCAN and HSE06 on the channel's crystal in our DFT code (8 atoms): 59 s on 16 vCPUs (AMD EPYC).", "melt, quench and vibrations of the glass with PET-MAD, 6 runs (116 atoms): 1,085 to 1,237 s each on 4 vCPUs (Intel Xeon).", "r²SCAN relaxation of the glass in our DFT code, 6 runs (116 atoms): 180 to 485 s each on 16 vCPUs (AMD EPYC, Intel Xeon).", "levels of the glass in our DFT code, once with HSE06 and twice with dielectric-dependent PBE0, 6 runs (116 atoms): 208 to 313 s each on 16 vCPUs (AMD EPYC).", "melt and quench of the insulator on the channel with PET-MAD, 10 runs (303 atoms): 1,390 to 2,011 s each on 16 vCPUs (AMD EPYC).", "r²SCAN relaxation of the stack in our DFT code, 10 runs (303 atoms): 459 to 1,261 s each on 16 vCPUs (AMD EPYC, Intel Xeon)."]}